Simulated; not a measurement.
{"formula": "KNaHfBr6", "space_group": "P-31c", "property": "band gap", "method": {"name": "HSE06, without phonons or spin–orbit coupling, but for the values that name the coupling", "program": "dft"}, "notes": ["HSE06's band edges were sought on its k-mesh, at points where the ground state's bands lie at or near their edges, and where its own levels pointed to a narrower gap. So a place that symmetry doesn't fix is usually taken from those bands, and is only rough.", "The change that spin–orbit coupling makes to the gap is from HSE06 made self-consistent with it.", "Coordinates of k are in the reciprocal axes of the conventional cell."], "structure": {"cell": {"a": 7.251, "c": 13.263}, "sites": [["K", "2b", 0, 0, 0], ["Na", "2c", "1/3", "2/3", 0.25], ["Hf", "2d", "2/3", "1/3", 0.25], ["Br", "12i", 0.0315, 0.3837, 0.635]], "relaxed_in": "r²SCAN+rVV10", "starting_structure": "a calculated one from the Alexandria database"}, "values": {"band_gap_eV": 4.64, "gap_type": "indirect, but nearly direct", "valence_top_at": "near k = (0.28, 0.06, 0)", "conduction_bottom_at": "Γ", "least_direct_gap_eV": 4.67, "least_direct_gap_at": "M", "band_gap_with_spin_orbit_eV": 4.49, "gap_type_with_spin_orbit": "direct, or nearly so", "least_direct_gap_with_spin_orbit_eV": 4.49}, "ground_state": {"method": "r²SCAN+rVV10", "program": "dft", "energy_above_hull_meV_per_atom": 28, "band_gap_eV": 3.84, "band_gap_with_spin_orbit_eV": 3.7, "magnetic_order": "none"}, "notes_on_the_results": {"on_the_method": {"known_error": "In our tests on ten ionic halides to which it gave 4 to 6 eV, HSE06 was 1.1 to 2.6 eV narrower than the measured band gap."}}, "run_times": {"this_property": ["HSE06 single point with band energies, 2 runs (18 atoms, 12 k-points): 13 s (bands at 1 k-point) and 28 s (bands at 3 k-points) on 16 vCPUs (AMD EPYC).", "HSE06+SOC single point with band energies (18 atoms, 12 k-points, bands at 1 k-point): 1.8 min on 32 vCPUs (Intel Xeon).", "Together these used 69 vCPU-minutes."]}}